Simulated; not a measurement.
{"series": "A metal's adatom takes a ligand from the terrace and desorbs (the metal and its face: Ru on Ru(10-10); the element that it takes: F; its other ligands, which are O atoms: 2; the atoms of that element on the cell's terrace: 1)", "what_changes": "the atoms of that element that it already has", "about": "These values are gathered from the members' own records, and the series may have further members that aren't given here. A pair of members is compared in the methods that have both. The methods disagree on it if two put it in opposite orders, each by more than any stated margin, and it's otherwise too close to tell if one is within that margin. Signs are counted likewise. A percentage is null where the mean size is within the margin. Agreement between methods doesn't show that they're right.", "quantities": [{"quantity": "the barrier to the ligand's uptake, from the lowest earlier minimum, in eV"}, {"quantity": "the reaction energy of the ligand's uptake, to the lowest adsorbed product found, in eV", "methods_and_checks": ["Plane-wave PAW DFT on slabs in the DFT code, with no zero-point terms. A learned potential proposed the structures, r²SCAN+rVV10 converged them, and any other method is a single point on those. This sort of step hasn't been checked against measurements. In a related check of 14 measured bonds of H, O, Cl and I atoms to metals, r²SCAN+rVV10 overbound by a mean 12% (28% in the four with a halogen), where RPBE erred by 5%. The methods' agreement is therefore also counted without them."], "agreement": {"margin": 0.03, "rev-vdW-DF2 against r²SCAN+rVV10": {"on_each_pair's_order": {"agree": 1, "disagree": 0}, "mean_difference": 0.02, "mean_absolute_difference_as_percent_of_the_mean_size": 32.8}, "RPBE against r²SCAN+rVV10": {"on_each_pair's_order": {"agree": 0, "disagree": 1}, "mean_difference": 0.085, "mean_absolute_difference_as_percent_of_the_mean_size": 90.2}}}, {"quantity": "the desorption energy of the lowest adsorbed product found, in eV", "methods_and_checks": ["Plane-wave PAW DFT on slabs in the DFT code, with no zero-point terms. A learned potential proposed the structures, r²SCAN+rVV10 converged them, and any other method is a single point on those. This sort of step hasn't been checked against measurements. In a related check of 14 measured bonds of H, O, Cl and I atoms to metals, r²SCAN+rVV10 overbound by a mean 12% (28% in the four with a halogen), where RPBE erred by 5%. The methods' agreement is therefore also counted without them."], "agreement": {"margin": 0.03, "all methods but RPBE": {"on_each_pair's_order": {"agree": 1, "disagree": 0}}, "all methods": {"on_each_pair's_order": {"agree": 1, "disagree": 0}}, "rev-vdW-DF2 against r²SCAN+rVV10": {"on_each_pair's_order": {"agree": 1, "disagree": 0}, "mean_difference": -0.415, "mean_absolute_difference_as_percent_of_the_mean_size": 6.3}, "RPBE against r²SCAN+rVV10": {"on_each_pair's_order": {"agree": 1, "disagree": 0}, "mean_difference": -1.98, "mean_absolute_difference_as_percent_of_the_mean_size": 30.3}}}, {"quantity": "the reaction energy, to the product in the gas, in eV", "methods_and_checks": ["Plane-wave PAW DFT on slabs in the DFT code, with no zero-point terms. A learned potential proposed the structures, r²SCAN+rVV10 converged them, and any other method is a single point on those. This sort of step hasn't been checked against measurements. In a related check of 14 measured bonds of H, O, Cl and I atoms to metals, r²SCAN+rVV10 overbound by a mean 12% (28% in the four with a halogen), where RPBE erred by 5%. The methods' agreement is therefore also counted without them."], "agreement": {"margin": 0.03, "rev-vdW-DF2 against r²SCAN+rVV10": {"on_each_pair's_order": {"agree": 1, "disagree": 0}, "mean_difference": -0.395, "mean_absolute_difference_as_percent_of_the_mean_size": 5.8}, "RPBE against r²SCAN+rVV10": {"on_each_pair's_order": {"agree": 1, "disagree": 0}, "mean_difference": -1.89, "mean_absolute_difference_as_percent_of_the_mean_size": 27.6}}}]}